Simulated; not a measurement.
{"formula": "NaV2O4", "space_group": "Pmmn", "property": "band gap", "method": {"name": "HSE06, without phonons or spin–orbit coupling", "program": "dft", "known_error": "In our tests on seven magnetic oxides of Ti or V, HSE06's gap was 0.9 to 2.2 eV wider than the measured one."}, "notes": ["HSE06 can hold up moments and open a false gap in a compound that is really a metal, as many with one d electron or a mixed valence are.", "The remaining notes are on the crystal's structure and ground state.", "A real form can lie above another if it is made at high pressure or temperature. DFT can also misrank two forms, as r²SCAN puts rutile above anatase, and hcp Co above bcc.", "r²SCAN+U can choose the wrong magnetic order, or give one to a crystal that really has none."], "caution": "The crystal's structure or ground state is in some doubt; see the notes after the results.", "values": {"band_gap_eV": 1.46, "gap_type": "direct", "valence_top_at": "Γ", "conduction_bottom_at": "Γ", "least_direct_gap_eV": 1.46, "sizes_of_the_largest_moments_within_atomic_spheres_μB": {"V": 1.43}}, "structure": {"origin_choice": 2, "cell": {"a": 5.981, "b": 11.267, "c": 4.948}, "sites": [["Na", "2a", 0.25, 0.25, 0.1561], ["Na", "2b", 0.25, 0.75, 0.4704], ["V", "4c", 0, 0, 0], ["V", "4e", 0.25, 0.01, 0.5168], ["O", "4e", 0.25, 0.0977, 0.8257], ["O", "4e", 0.25, 0.5824, 0.1808], ["O", "8g", 0.0058, 0.5929, 0.6631]], "relaxed_in": "r²SCAN+U (U = 1 eV on V)", "starting_structure": "a calculated one from the Materials Project"}, "ground_state": {"method": "r²SCAN+U", "program": "dft", "energy_above_hull_meV_per_atom": 35, "band_gap_eV": 0.33, "magnetic_order": "ferromagnetic", "kind_of_order_is_decided_in_this_method": false}, "notes_on_the_results": {"notes": ["Both edges belong to the majority spin.", "The remaining notes are on the crystal's structure and ground state.", "Another structure of this formula, one from the Materials Project in space group Pnma, lies 35 meV per atom below the crystal.", "The magnetic order is undecided, since the lowest states are too close to rank with confidence.", "The gap depends on the order: in r²SCAN+U and on the same k-points, another state, with opposed spins and no net moment, has a gap that is 0.08 eV wider."]}, "run_times": {"this_property": ["HSE06 single point with band energies (28 atoms, 30 k-points, bands at 8 k-points, spin-polarised): 3.0 min on 16 vCPUs (AMD EPYC)."]}}